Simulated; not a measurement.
{"formula": "AuCr2Se4", "space_group": "Fd-3m", "property": "magnetic ground state among collinear orders", "method": {"name": "r²SCAN", "program": "dft", "known_error": "On metals of V to Ni other than oxides and halides in our tests, it told rightly whether a magnet has a net moment or is an antiferromagnet in 82 of 96, made strong magnets' net moments 14% too large on average, and gave moments to 13 of 22 that have no magnetic order. Its competing phases and elements may have used one too. Put on one zero, their energies agreed within 0.13 meV per atom in nine of ten, but about one magnetic run in fifty ended in another state."}, "notes": ["The moments are spins alone, and a site's is that within a sphere whose radius is about 0.4 of its atom's shortest bond.", "The values with spin–orbit coupling rest on a further run, with no atom moved and the spins started along c. All the others leave it out.", "The polarisation is averaged over about 0.1 eV.", "Moments that are too large can reverse the polarisation's sign, as they do in iron.", "In our tests r²SCAN made most magnetic metals' net moments too large, a few by over half. A weak moment can be several times too large, and even a large one may not be real.", "Without a U, r²SCAN can turn an insulating sulfide or selenide with moments into a metal, as r²SCAN did GaV₄S₈ in our tests, though most such metals had no gap in HSE06 either."], "caution": "Some of these results are doubtful; see the notes after them.", "structure": {"origin_choice": 2, "cell": {"a": 10.631}, "sites": [["Au", "8a", 0.125, 0.125, 0.125], ["Cr", "16d", 0.5, 0.5, 0.5], ["Se", "32e", 0.2627, 0.2627, 0.2627]], "relaxed_in": "r²SCAN", "starting_structure": "a calculated one from the Open Quantum Materials Database"}, "values": {"magnetic_order": "ferromagnetic", "kind_of_order_is_decided_in_this_method": true, "net_moment_μB_per_formula_unit": 5.44, "magnetisation_T": 0.42, "site_moments_μB": {"Au": -0.11, "Cr": 2.9, "Se": -0.16}, "spin_polarisation_at_fermi_level_percent": 47, "with_spin_orbit": {"sizes_of_spin_moments_μB": {"Cr": 2.9, "Se": 0.16}, "net_spin_moment_μB_per_formula_unit": 5.42}, "without_it_on_the_same_k_points": {"sizes_of_spin_moments_μB": {"Cr": 2.9, "Se": 0.16}, "net_spin_moment_μB_per_formula_unit": 5.41}, "list_of_orders": [{"order": "parallel spins", "energy_meV_per_magnetic_atom": 0}, {"order": "spins opposed in 1/4 of the Cr–Cr pairs at 3.76 Å and half at 6.51 Å", "energy_meV_per_magnetic_atom": 35}, {"order": "spins opposed in 1/3 of the Cr–Cr pairs at 3.76 Å and 2/3 at 6.51 Å", "energy_meV_per_magnetic_atom": 44}, {"order": "spins opposed in 2/3 of the Cr–Cr pairs at 3.76 Å and 1/3 at 6.51 Å", "energy_meV_per_magnetic_atom": 79}]}, "ground_state": {"method": "r²SCAN", "program": "dft", "energy_above_hull_meV_per_atom": 25}, "notes_on_the_results": {"notes": ["By their coarse meshes of k-points, the list's energies can be several meV off.", "This is the lowest state found from six collinear starts. The list's distances and energies, per Cr, are from rougher runs with fewer k-points, on the structure relaxed from parallel spins. With the two compared states relaxed and with the full k-points, the best other state lies 36 meV per Cr higher. The list leaves out further states, from +98 up."]}}